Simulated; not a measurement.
{"formula": "KSnIO6", "space_group": "P312", "property": "relaxed structure and formation energy", "method": {"name": "r²SCAN", "program": "our DFT code", "known_error": "On oxides and halides in our tests, it missed measured formation enthalpies by 0.07 eV per atom and volumes by 1% on average. Its competing phases and elements may have used any of our builds. Put on one zero, their energies agreed within 0.13 meV per atom in nine of ten, but about one magnetic run in fifty ended in another state."}, "notes": ["A learned potential took the relaxation's first steps, and DFT finished it. No distortion of lower symmetry was looked for, except any that an order of spins or orbitals brings, so the crystal may be unstable against one.", "The values with spin–orbit coupling rest on a further run, with no atom moved. All the others leave it out. In our tests on six compounds, our DFT code and VASP differed by 0.01 eV per atom on average in the coupling's effect on the formation energy.", "The hull is built from a list of measured and predicted phases of these elements, in the same method. Most of those were relaxed by a learned potential and then loosely by DFT, which in a few left the potential's cell as it was.", "The formation energy is relative to bcc K, grey Sn, solid I₂ and O₂ molecules.", "Our list of phases has no other structure of this formula, so none was compared.", "The gap in r²SCAN is typically 20 to 30% too narrow, by our tests."], "structure": {"cell": {"a": 5.297, "c": 5.941}, "sites": [["K", "1a", 0, 0, 0], ["Sn", "1d", "1/3", "2/3", 0.5], ["I", "1f", "2/3", "1/3", 0.5], ["O", "6l", 0.3924, 0.0254, 0.6834]], "relaxed_in": "r²SCAN", "before_relaxation": {"source": "a calculated one, made by putting other elements into a structure from the Materials Project or the Crystallography Open Database and relaxing it with the learned potential PET-OMat", "space_group": "P312", "cell": {"a": 5.376, "c": 6.01}, "sites": [["K", "1a", 0, 0, 0], ["Sn", "1d", "1/3", "2/3", 0.5], ["I", "1f", "2/3", "1/3", 0.5], ["O", "6l", 0.3947, 0.0256, 0.6852]]}}, "values": {"formation_energy_eV_per_atom": -1.15, "energy_above_hull_meV_per_atom": 28, "cohesive_energy_eV_per_atom": 3.64, "band_gap_eV": 3.1, "gap_is_direct": false, "least_direct_gap_eV": 3.2, "density_g_per_cm3": 4.38, "volume_Å3_per_atom": 16.04, "magnetic_order": "none", "formation_energy_with_spin_orbit_eV_per_atom": -1.138, "band_gap_with_spin_orbit_eV": 3.1, "least_direct_gap_with_spin_orbit_eV": 3.2, "dimensions_of_bonding": 3, "is_polar": false, "nearest_neighbours_Å": {"I–O": 1.89, "Sn–O": 2.07, "K–O": 2.76}, "neighbours": {"K": "6 O at 2.76 Å [KO₆ octahedron, angles 79 to 105°]", "Sn": "6 O at 2.07 Å [SnO₆ octahedron, angles 75 to 97°]", "I": "6 O at 1.89 Å [IO₆ octahedron, angles 84 to 97°]", "O": "1 I at 1.89 Å, 1 Sn at 2.07 Å (I–O–Sn 101°) and 1 K at 2.76 Å"}, "lowest_mixture_of_other_formulas": [{"formula": "KIO3", "space_group": "R3", "share_of_atoms": 0.556, "formation_energy_eV_per_atom": -0.994, "structure_is_from": "the Materials Project"}, {"formula": "SnO2", "space_group": "P4_2/mnm", "share_of_atoms": 0.333, "formation_energy_eV_per_atom": -1.869, "structure_is_from": "the Materials Project"}, {"formula": "O2", "space_group": "C2/m", "share_of_atoms": 0.111, "formation_energy_eV_per_atom": -0.028, "structure_is_from": "the Materials Project"}], "energy_above_that_mixture_meV_per_atom": 28}, "notes_on_the_results": {"notes": ["Through its 6 O, Sn shares edges with 3 I. Through its 6 O, I shares edges with 3 Sn. That count leaves out K.", "No moments survive from a start with parallel spins.", "The band gap is indirect, from a point near k = (0.66, −0.32, 0.24) to Γ. The least direct gap lies at Γ. Here k is in the reciprocal axes of the conventional cell."]}, "run_times": {"relaxation_and_ground_state": ["The learned potential PET-MAD, first guess at the structure, which DFT may not use (9 atoms): 10 s on 4 vCPUs (AMD EPYC).", "Our DFT code, r²SCAN single point, 3 runs (9 atoms): from 6 s (81 k-points, spin-polarised) to 25 s (7×7×7 k-mesh) on 4 vCPUs, summing to 40 s.", "Our DFT code, r²SCAN relaxation (9 atoms, 81 k-points, 6 steps): 12 s on 4 vCPUs (Intel Xeon 6975P-C).", "Our DFT code, r²SCAN single point with band energies, 3 runs (9 atoms, 81 k-points): from 10 s (bands at 15 k-points) to 16 s (bands at 67 k-points) on 4 vCPUs (Intel Xeon), summing to 38 s.", "Our DFT code, r²SCAN+SOC single point with band energies (9 atoms, 4×4×4 k-mesh, bands at 10 k-points): 26 s on 4 vCPUs (Intel Xeon).", "Together these used 8.4 vCPU-minutes."]}}